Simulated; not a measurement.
{"formula": "PbSe2O5", "space_group": "P2_1/c", "property": "refractive index and optical absorption", "method": {"name": "r²SCAN by independent particles, moved to HSE06's gap, without excitons, local fields, phonons or spin–orbit coupling", "program": "dft", "known_error": "In our tests on 54 crystals with direct gaps over 1.2 eV, it missed the refractive index measured below the gap by 3% on average, while Abbe numbers were about a quarter too high, and absorption near the edge was often only half the measured."}, "notes": ["If p, d or f levels of Pb form a band edge, spin–orbit coupling mixes them, which can brighten a weak or forbidden transition, though not one that parity forbids.", "The onsets share the error of HSE06's gap. In our tests on 56 compounds of Tl, Pb or Bi, HSE06 without spin–orbit coupling missed the measured gap by 0.5 eV on average, and was usually too wide.", "Coordinates of k are in the reciprocal axes of the conventional cell.", "The remaining notes are on the crystal's structure and ground state.", "The gap in r²SCAN is typically 20 to 30% too narrow, by our tests.", "With spin–orbit coupling a gap in r²SCAN is usually too narrow, so it needn't be nearer the real one than the gap without."], "caution": "Some of these results are doubtful; see the notes after them.", "structure": {"cell": {"a": 4.594, "b": 9.542, "c": 12.576, "beta": 110.76}, "sites": [["Pb", "4e", 0.0373, 0.0422, 0.3467], ["Se", "4e", 0.3602, 0.6459, 0.5819], ["Se", "4e", 0.4048, 0.248, 0.6121], ["O", "4e", 0.2135, 0.7243, 0.8498], ["O", "4e", 0.2552, 0.0899, 0.556], ["O", "4e", 0.32, 0.16, 0.9751], ["O", "4e", 0.3846, 0.6928, 0.1359], ["O", "4e", 0.4549, 0.0448, 0.8071]], "relaxed_in": "r²SCAN", "starting_structure": "a measured one from the Crystallography Open Database"}, "values": {"refractive_index_at_long_wavelengths": 2.01, "electronic_permittivity": 4.03, "refractive_index_at_589_nm": 2.06, "refractive_index_at_589_nm_by_polarisation": {"at 18° from a": 2.04, "at 39° from c": 2.06, "along b": 2.09}, "birefringence_at_long_wavelengths": 0.05, "birefringence_at_589_nm": 0.052, "abbe_number": 26, "onset_of_direct_absorption_at_1_per_μm_eV": 4.59, "onset_above_band_gap_eV": 0.05, "onset_of_direct_absorption_at_10_per_μm_eV": 4.72, "direct_absorption_at_589_nm_per_μm": 0, "efficiency_of_an_ideal_solar_cell_0.5_μm_thick_by_direct_absorption_percent": 0.0}, "ground_state": {"method": "r²SCAN", "program": "dft", "energy_above_hull_meV_per_atom": 0, "magnetic_order": "none"}, "notes_on_the_results": {"notes": ["Every transition is moved up by 0.86 eV, which makes the least direct gap 4.59 eV, as in HSE06. The band gap in HSE06 is 4.54 eV, and without phonons nothing is absorbed between the two.", "The transition across r²SCAN's least direct gap, at a point near k = (0.45, 0, −0.78), is weak: its Kane energy 2|p|²/m is 0.41 eV, as a mean over polarisations. The first transition at that point whose mean Kane energy is 1 eV or more lies 0.88 eV higher.", "The polarisations' onsets lie close together: their spread, from where one reaches 1 per μm to where all do, is 0.07 eV.", "Up to 12 eV, the mean ε₂, smoothed by 0.1 eV, has peaks of 5.5 at 6.7 eV and 2.9 at 11.1 eV.", "Spin–orbit coupling, which is left out, narrows the least direct gap by 0.15 eV, and may move the onsets by as much.", "The remaining notes are on the crystal's structure and ground state.", "The ground state's band edges weren't searched for again with spin–orbit coupling, so its gap with that may be too wide."]}, "run_times": {"this_property": ["HSE06 single point with band energies (32 atoms, 12 k-points, bands at 6 k-points): 39 s on 16 vCPUs (AMD EPYC).", "r²SCAN single point with independent-particle optics (32 atoms, 36 k-points, 18-point k-mesh for the optics, 257 bands, k·p interpolation between the k-points): 39 s on 16 vCPUs (Intel Xeon).", "r²SCAN single point with independent-particle optics (32 atoms, 36 k-points, 1 k-point for the optics, 59 empty bands): 24 s on 16 vCPUs (AMD EPYC).", "Together these used 27 vCPU-minutes."]}}